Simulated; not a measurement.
{"formula": "CuScSnSe2S", "space_group": "Cmcm", "property": "Bader charges", "method": {"name": "r²SCAN, with Bader's analysis of the density", "program": "our DFT code", "known_error": "In our tests on over 100 crystals, our DFT code's and VASP's mean charges of an element differed by 0.01 e in the median, and by about 0.3 e at most, in perchlorates, where our DFT code's match a calculation with all the electrons."}, "notes": ["A Bader charge is not an oxidation state: in a salt it's usually smaller, and in an alloy it also counts how the atoms share the space.", "Our own script averages the atoms' charges, and gives any maximum of the density on a bond between two like atoms of a non-metal or metalloid to those atoms.", "The values leave out spin–orbit coupling.", "The remaining notes are on the crystal's structure and ground state.", "r²SCAN puts Cu's and Ag's filled d levels too high, so such a compound's gap is typically 0.6 to 1.1 eV too narrow, and can close."], "structure": {"cell": {"a": 3.887, "b": 13.186, "c": 9.775}, "sites": [["Cu", "4c", 0, 0.4755, 0.25], ["Sc", "4a", 0, 0, 0], ["Sn", "4c", 0, 0.7403, 0.25], ["Se", "8f", 0, 0.3604, 0.0574], ["S", "4c", 0, 0.0724, 0.25]], "relaxed_in": "r²SCAN", "starting_structure": "a calculated one from the Open Quantum Materials Database"}, "values": {"mean_charges_e": {"Cu": 0.37, "Sc": 1.79, "Sn": 1.09, "Se": -1.05, "S": -1.16}, "mean_basin_volumes_Å3": {"Cu": 12.9, "Sc": 10.6, "Sn": 22.0, "Se": 28.3, "S": 23.2}}, "ground_state": {"method": "r²SCAN", "program": "our DFT code", "energy_above_hull_meV_per_atom": 61, "magnetic_order": "none"}, "run_times": {"this_property": ["Our DFT code, r²SCAN single point with Bader charges (12 atoms, 160 k-points): 32 s on 4 vCPUs (AMD EPYC)."]}}